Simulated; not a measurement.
{"formula": "Cu4(PO4)3", "space_group": "C2/c", "property": "electric field gradients and quadrupole couplings", "method": {"name": "r²SCAN", "program": "dft", "known_error": "In our tests on 74 crystals, none a known magnet or with a U, 83 quadrupole couplings lay typically 10% from the measured ones, but small ones can be far off, and in four salts with nearly degenerate d orbitals Fe's Mössbauer splittings were mostly 1.6 to 3 times too large."}, "notes": ["The gradients are for atoms at rest. Vzz is the tensor's principal value of largest size. A coupling is the size of eQVzz/h, for the isotope's tabulated quadrupole moment Q (Stone, IAEA, INDC(NDS)-0833, 2021). A site's number counts its element's sites in the structure's order.", "The gradients are those of the magnetic state, whose order, uneven filling of the orbitals or slight distortion can give a site a gradient or an asymmetry that the structure's symmetry forbids. Where it makes a site's atoms differ, the largest is given. An NQR line leaves out the hyperfine field of that order, which would split it.", "The remaining notes are on the crystal's structure and ground state.", "Without a U, r²SCAN can turn an insulating oxide or halide with moments into a metal.", "r²SCAN can give a metal moments that are too large, or that the real one lacks, and can choose the wrong order."], "caution": "Some of these results are doubtful; see the notes after them.", "values": {"sites": {"Cu1": {"Vzz_1e21_V_per_m2": -7.94, "asymmetry": 0.21, "Vzz_axis": "at 80° to its shortest bond (to O)", "isotope": "63Cu", "quadrupole_coupling_size_MHz": 42.2, "highest_NQR_line_MHz": 21.3}, "Cu2": {"Vzz_1e21_V_per_m2": -16.6, "asymmetry": 0.06, "Vzz_axis": "along c", "isotope": "63Cu", "quadrupole_coupling_size_MHz": 88.1, "highest_NQR_line_MHz": 44.1}, "Cu3": {"Vzz_1e21_V_per_m2": -10.4, "asymmetry": 0.51, "Vzz_axis": "at 80° to its shortest bond (to O)", "isotope": "63Cu", "quadrupole_coupling_size_MHz": 55.2, "highest_NQR_line_MHz": 28.7}, "P1": {"Vzz_1e21_V_per_m2": 4.07, "asymmetry": 0.8}, "P2": {"Vzz_1e21_V_per_m2": 2.74, "asymmetry": 0.99}, "O1": {"Vzz_1e21_V_per_m2": -8.49, "asymmetry": 0.99, "isotope": "17O", "quadrupole_coupling_size_MHz": 5.25, "highest_NQR_line_MHz": 1.39}, "O2": {"Vzz_1e21_V_per_m2": -10.4, "asymmetry": 0.31, "isotope": "17O", "quadrupole_coupling_size_MHz": 6.44, "highest_NQR_line_MHz": 1.9}, "O3": {"Vzz_1e21_V_per_m2": -9.57, "asymmetry": 0.9, "isotope": "17O", "quadrupole_coupling_size_MHz": 5.92, "highest_NQR_line_MHz": 1.59}, "O4": {"Vzz_1e21_V_per_m2": -10.2, "asymmetry": 0.73, "isotope": "17O", "quadrupole_coupling_size_MHz": 6.34, "highest_NQR_line_MHz": 1.75}, "O5": {"Vzz_1e21_V_per_m2": 10.7, "asymmetry": 0.27, "isotope": "17O", "quadrupole_coupling_size_MHz": 6.61, "highest_NQR_line_MHz": 1.96}, "O6": {"Vzz_1e21_V_per_m2": 9.27, "asymmetry": 1.0, "isotope": "17O", "quadrupole_coupling_size_MHz": 5.74, "highest_NQR_line_MHz": 1.52}}}, "structure": {"cell": {"a": 11.814, "b": 12.13, "c": 6.651, "beta": 116.85}, "sites": [["Cu", "4e", 0, 0.0026, 0.25], ["Cu", "4e", 0, 0.7561, 0.25], ["Cu", "8f", 0.2193, 0.3425, 0.6354], ["P", "4e", 0, 0.2177, 0.25], ["P", "8f", 0.2348, 0.3873, 0.126], ["O", "8f", 0.0425, 0.2853, 0.4643], ["O", "8f", 0.099, 0.1285, 0.2548], ["O", "8f", 0.1208, 0.1134, 0.8238], ["O", "8f", 0.1587, 0.3336, 0.8922], ["O", "8f", 0.1904, 0.498, 0.6357], ["O", "8f", 0.2246, 0.3134, 0.3077]], "relaxed_in": "r²SCAN", "starting_structure": "a calculated one from the Materials Project"}, "ground_state": {"method": "r²SCAN", "program": "dft", "energy_above_hull_meV_per_atom": 47, "magnetic_order": "ferrimagnetic"}, "notes_on_the_results": {"notes": ["By Löwdin's projections, Cu1's d orbitals hold 9.29 electrons, and dxy + dx²−y² − (dxz + dyz)/2 − dz² is −0.58, with z along the axis of Vzz; Cu2's d orbitals hold 9.19 electrons, and dxy + dx²−y² − (dxz + dyz)/2 − dz² is −0.52, with z along the axis of Vzz; Cu3's d orbitals hold 9.10 electrons, and dxy + dx²−y² − (dxz + dyz)/2 − dz² is −0.39, with z along the axis of Vzz. These counts move charge from anions to cations, so they compare only between sites with like neighbours, and to about 0.03 electron. A positive imbalance makes Vzz more positive, but uneven p orbitals, which aren't counted, often outweigh it.", "At P1, P2, O1, O2, O3, O4, O5 and O6, a coarser mesh of k-points may change the gradient by up to a quarter, or by 0.04 × 10²¹ V/m² where it is small.", "Where the asymmetry is near 1, Vzz's sign and axis say little."]}, "run_times": {"this_property": ["r²SCAN single point with electric field gradients, 2 runs (38 atoms, spin-polarised): 2.2 min (144 k-points) and 3.1 min (245 k-points) on 16 vCPUs (AMD EPYC).", "r²SCAN single point (38 atoms, 245 k-points, spin-polarised): 4.7 min on 16 vCPUs (AMD EPYC).", "Together these used 2.7 vCPU-hours."]}}